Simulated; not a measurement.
{"formula": "Ba2TaO4", "space_group": "I4/mmm", "property": "phonon spectrum", "method": {"name": "harmonic phonons by finite displacements in r²SCAN", "program": "The DFT code for the forces and phonopy 4.13 for the interpolation, with our own scripts for the force constants and sums", "known_error": "In our tests on crystals that r²SCAN makes metals without moments, the entropy at 298 K was typically 2% from the measured one and at worst 13% too low (13 crystals), the highest optical frequency at Γ, without any longitudinal shift, typically 4% and at worst 14% (14), and the zone's boundary wasn't tested."}, "notes": ["The force constants are from frozen waves at 10 distinct wavevectors, on a superlattice that is at least 11 Å across.", "The electrons are smeared by 0.15 eV, which weakens any anomaly that comes from the Fermi surface.", "The sums over the modes are given whether or not the crystal survives to each temperature, and leave out anharmonicity, thermal expansion and the electrons' part.", "The k-points can move a metal's low modes far: in our tests a denser mesh raised one by half in one metal, and made a large imaginary one real in another.", "An instability that the Fermi surface causes between the calculated wavevectors could be missed, as could a weak one to a uniform strain.", "The Debye temperature is that of a Debye spectrum with the same mean frequency, and can lie far from the usual one, which rests on the sound waves.", "The dispersion's lines are in the reciprocal axes of the conventional cell, and run from Γ up to the wave that doubles the primitive cell. A point with * is interpolated, which is least sure for the lowest branches, and can make a real mode imaginary.", "Wavevectors q are in the reciprocal axes of the conventional cell.", "The values leave out spin–orbit coupling."], "caution": "Some of these results are doubtful; see the notes after them.", "structure": {"cell": {"a": 4.086, "c": 13.428}, "sites": [["Ba", "4e", 0, 0, 0.3507], ["Ta", "2a", 0, 0, 0], ["O", "4c", 0, 0.5, 0], ["O", "4e", 0, 0, 0.1507]], "relaxed_in": "r²SCAN", "starting_structure": "a calculated one from the Alexandria database"}, "values": {"has_imaginary_modes": false, "highest_frequency_cm-1": 667, "optical_frequencies_at_gamma_cm-1": [92, 92, 121, 121, 126, 142, 223, 223, 231, 231, 313, 361, 362, 362, 464, 493, 543, 543], "frequencies_at_zone_boundary_cm-1": {"q = (0, 0, 1)": [43, 43, 74, 74, 95, 115, 123, 123, 124, 223, 223, 236, 236, 313, 365, 365, 373, 433, 467, 544, 544], "q = (1/2, 0, 1/2)": [83, 84, 86, 94, 100, 117, 120, 156, 180, 189, 240, 264, 295, 315, 348, 384, 390, 455, 461, 534, 588], "q = (1/2, 1/2, 0)": [94, 101, 103, 104, 116, 118, 168, 168, 173, 183, 195, 198, 281, 289, 380, 380, 404, 446, 508, 652, 667]}, "dispersion_cm-1": {"(ζ, 0, 0)": {"ζ = 0": [0, 0, 0, 92, 92, 121, 121, 126, 142, 223, 223, 231, 231, 313, 361, 362, 362, 464, 493, 543, 543], "ζ = 1/4*": [49, 51, 85, 92, 93, 112, 121, 147, 162, 216, 223, 252, 255, 336, 338, 363, 372, 458, 487, 547, 576], "ζ = 1/2": [83, 84, 86, 94, 98, 117, 121, 155, 180, 189, 240, 264, 295, 315, 348, 387, 387, 451, 465, 534, 589], "ζ = 3/4*": [68, 70, 77, 79, 106, 121, 125, 132, 158, 213, 228, 249, 259, 334, 341, 374, 381, 452, 460, 547, 572], "ζ = 1": [43, 43, 74, 74, 95, 115, 123, 123, 124, 223, 223, 236, 236, 313, 365, 365, 373, 433, 467, 544, 544]}, "(ζ, ζ, 0)": {"ζ = 0": [0, 0, 0, 92, 92, 121, 121, 126, 142, 223, 223, 231, 231, 313, 361, 362, 362, 464, 493, 543, 543], "ζ = 1/8*": [34, 45, 65, 90, 97, 112, 134, 140, 144, 222, 223, 235, 246, 325, 348, 361, 366, 461, 493, 559, 559], "ζ = 1/4": [69, 73, 88, 97, 107, 109, 150, 160, 169, 202, 234, 244, 258, 301, 351, 368, 382, 454, 497, 599, 600], "ζ = 3/8*": [88, 94, 95, 101, 114, 118, 157, 178, 181, 191, 207, 225, 271, 278, 372, 377, 399, 448, 504, 638, 645], "ζ = 1/2": [94, 101, 103, 104, 116, 118, 168, 168, 173, 183, 195, 198, 281, 289, 380, 380, 404, 446, 508, 652, 667]}, "(0, 0, ζ)": {"ζ = 0": [0, 0, 0, 92, 92, 121, 121, 126, 142, 223, 223, 231, 231, 313, 361, 362, 362, 464, 493, 543, 543], "ζ = 1/4*": [14, 14, 31, 90, 90, 121, 121, 124, 141, 223, 223, 232, 232, 313, 363, 363, 363, 463, 489, 543, 543], "ζ = 1/2": [27, 27, 60, 85, 85, 120, 122, 122, 138, 222, 222, 234, 234, 313, 364, 364, 366, 457, 477, 544, 544], "ζ = 3/4*": [38, 38, 78, 78, 84, 116, 123, 123, 130, 223, 223, 236, 236, 313, 364, 364, 370, 443, 469, 544, 544], "ζ = 1": [43, 43, 74, 74, 95, 115, 123, 123, 124, 223, 223, 236, 236, 313, 365, 365, 373, 433, 467, 544, 544]}}, "density_of_states": {"bin_width_cm-1": 40, "percent_of_modes": [0, 5, 23, 9, 9, 7, 8, 4, 5, 11, 0, 7, 3, 3, 4, 2, 1]}, "mean_frequency_cm-1": 261, "mean_frequency_by_element_cm-1": {"Ba": 102, "Ta": 171, "O": 364}, "debye_temperature_of_the_mean_frequency_K": 501, "widest_gap_cm-1": 29, "branch_groups": [{"branches": 17, "range_cm-1": [0, 404], "kinetic_energy_percent": {"O": 47, "Ba": 35, "Ta": 17}}, {"branches": 2, "range_cm-1": [433, 508], "kinetic_energy_percent": {"O": 98}}, {"branches": 2, "range_cm-1": [534, 667], "kinetic_energy_percent": {"O": 99}}], "zero_point_energy_meV_per_atom": 48.6, "vibrational_free_energy_meV_per_atom": {"50 K": 48, "100 K": 45, "200 K": 31, "298 K": 8, "600 K": -102, "1000 K": -306}, "vibrational_entropy_J_per_K_mol_atoms": {"50 K": 2.5, "100 K": 8.3, "200 K": 18.6, "298 K": 26.6, "600 K": 42.5, "1000 K": 54.9}, "isochoric_heat_capacity_J_per_K_mol_atoms": {"50 K": 5.3, "100 K": 11.5, "200 K": 18.3, "298 K": 21.3, "600 K": 23.9, "1000 K": 24.5}, "isochoric_specific_heat_at_298_K_J_per_g_K": 0.286, "mean_on_site_force_constant_N_per_m": {"Ba": 91, "Ta": 390, "O": 143}, "rms_displacement_along_one_axis_at_298_K_Å": {"Ba": 0.082, "Ta": 0.057, "O": 0.087}, "rms_displacement_along_one_axis_at_0_K_Å": {"Ba": 0.036, "Ta": 0.026, "O": 0.059}, "rms_displacement_by_axis_at_298_K_Å": {"Ba": {"c": 0.078, "perpendicular to c": 0.084}, "Ta": {"c": 0.062, "perpendicular to c": 0.054}, "O": {"c": 0.084, "perpendicular to c": 0.088}}}, "ground_state": {"method": "r²SCAN", "program": "dft", "energy_above_hull_meV_per_atom": 37, "magnetic_order": "none"}, "notes_on_the_results": {"notes": ["The zone's boundary is listed only where a wave doubles the cell. The softest mode there has 45% of its kinetic energy on Ta, 42% on Ba and 13% on O, and moves the atoms mostly perpendicular to c.", "It's calculated as a metal, without LO–TO splitting, so if the real crystal has a gap, the top of each band of modes may be too low."]}, "run_times": {"this_property": ["r²SCAN single point (7 atoms, 1,024 k-points): 18 s on 4 vCPUs (Intel Xeon).", "r²SCAN single point, 48 runs: from 19 s (7 atoms, 1,024 k-points) to 3.0 min (28 atoms, 256 k-points) on 16 vCPUs, summing to 70 min.", "phonopy, phonon spectrum and thermal properties from given force constants (7 atoms): 1 s on 4 vCPUs (AMD EPYC).", "phonopy, phonon density of states from given force constants (7 atoms): 2 s on 4 vCPUs (AMD EPYC).", "phonopy, phonon dispersion from given force constants (7 atoms): 2 s on 4 vCPUs (AMD EPYC).", "Together these used 19 vCPU-hours."]}}